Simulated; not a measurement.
{"formula": "Hf3CuAu2Al3", "space_group": "P-62m", "property": "orbital make-up of the electronic states", "method": {"name": "r²SCAN, with Löwdin's projections of the states", "program": "our DFT code", "known_error": "In our tests on 61 crystals, our DFT code and VASP agreed within 0.05 eV on a centre and 1 point on a share nine times in ten, but another choice of orbitals often changes a share by 10 to 60% of itself, and typically moves a centre by 0.1 eV, or by 0.3 for an early metal's d and 0.7 for a metal's p."}, "notes": ["Our DFT code projects the states on free atoms' orbitals, made orthogonal by Löwdin's method, and our own script averages over energy, so counts and shares are approximate.", "A shell's centre is the mean energy of the middle 80% of its filled states, over all its element's atoms, and its marks are the means around their 10% and 90% points. Its count includes its share of the bonds, so a formally empty shell has one too.", "Energies are from the Fermi level, and states are counted down to −12 eV, or −17 for Hf 5d and Al 3p. A shell may have gaps between its marks, so its centre is a mean and needn't be a level. Weight in a distant band can pull a mark far out, and the centre too.", "Densities of states are of both spins, and are converged to about 5%, except beside narrow peaks and in dips. Those at the Fermi level are averaged over about 0.1 eV, so beside a steep edge they take in its tail.", "The rest of the states lies in shells that aren't named, such as most elements' outer s, or in no orbital, as between the atoms. Most metals' empty p shells aren't projected on, so their neighbours' counts and shares take in part of that weight.", "These states are calculated without spin–orbit coupling, which would split Au 5d and Hf 5d."], "values": {"filled_shells": {"Hf 5d": {"electrons_per_atom": 3.1, "centre_eV": -2.75, "lower_mark_eV": -6.7, "upper_mark_eV": -0.6}, "Cu 3d": {"electrons_per_atom": 9.6, "centre_eV": -4.42, "lower_mark_eV": -4.9, "upper_mark_eV": -3.5}, "Au 5d": {"electrons_per_atom": 9.4, "centre_eV": -6.18, "lower_mark_eV": -6.9, "upper_mark_eV": -4.7}, "Al 3p": {"electrons_per_atom": 2.6, "centre_eV": -3.68, "lower_mark_eV": -7.6, "upper_mark_eV": -0.9}}, "states_at_the_fermi_level_per_eV_per_atom": 0.33, "mean_states_per_eV_per_atom_in_ranges_from_the_fermi_level": {"−1.5 to 0 eV": 0.46, "−0.3 to 0 eV": 0.26, "0 to 0.3 eV": 0.46, "0 to 1.5 eV": 0.62}, "shares_at_the_fermi_level_percent": {"Hf 5d": 65, "Al 3p": 15, "Au 5d": 7, "Cu 3d": 3, "the rest": 10}, "states_at_the_fermi_level_per_eV_per_atom_of_its_element": {"Hf 5d": 0.64, "Cu 3d": 0.078, "Au 5d": 0.11, "Al 3p": 0.15}}, "structure": {"cell": {"a": 6.735, "c": 4.012}, "sites": [["Hf", "3f", 0.4088, 0, 0], ["Cu", "1a", 0, 0, 0], ["Au", "2d", "1/3", "2/3", 0.5], ["Al", "3g", 0.7606, 0, 0.5]], "relaxed_in": "r²SCAN", "starting_structure": "a calculated one from the Open Quantum Materials Database"}, "ground_state": {"method": "r²SCAN", "program": "our DFT code", "energy_above_hull_meV_per_atom": 12, "magnetic_order": "none"}, "notes_on_the_results": {"notes": ["Within 1.5 eV of the Fermi level the density of states, per eV and atom and averaged over about 0.1 eV, is highest (1.05) at +0.55 eV. It stays above half of that from +0.23 to +0.83 eV. Within 1.5 eV of the Fermi level it is lowest (0.23) at −0.20 eV."]}, "run_times": {"this_property": ["Our DFT code, r²SCAN single point with density of states (9 atoms, 324 k-points, 1,936-point k-mesh for the density of states): 74 s on 4 vCPUs (AMD EPYC)."]}}